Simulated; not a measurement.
{"formula": "NH4AgBr3", "space_group": "P-4m2", "property": "electric field gradients and quadrupole couplings", "method": {"name": "r²SCAN", "program": "dft", "known_error": "In our tests on 74 crystals, 83 quadrupole couplings of various elements lay typically 10% from the measured ones, and within 25% four times in five, though small ones can be far off."}, "notes": ["The gradients are for atoms at rest. Vzz is the tensor's principal value of largest size. A coupling is the size of eQVzz/h, for the isotope's tabulated quadrupole moment Q (Stone, IAEA, INDC(NDS)-0833, 2021). A site's number counts its element's sites in the structure's order.", "Our tests had no ²H, and no ¹⁴N in a molecule. Where water or a CH₃, NH₃ or NH₄ group turns, a measured coupling is an average, and can be far smaller."], "caution": "Some of these results are doubtful; see the notes after them.", "values": {"sites": {"Ag": {"Vzz_1e21_V_per_m2": null}, "N": {"Vzz_1e21_V_per_m2": 0.06, "asymmetry": 0.0, "isotope": "14N", "quadrupole_coupling_size_MHz": 0.028, "highest_NQR_line_MHz": 0.021}, "H": {"Vzz_1e21_V_per_m2": 3.04, "asymmetry": 0.0, "isotope": "2H", "quadrupole_coupling_size_MHz": 0.21, "highest_NQR_line_MHz": 0.158}, "Br1": {"Vzz_1e21_V_per_m2": 47.5, "asymmetry": 0.0, "Vzz_axis": "along c (towards a neighbouring Ag)", "isotope": "79Br", "quadrupole_coupling_size_MHz": 355, "highest_NQR_line_MHz": 177}, "Br2": {"Vzz_1e21_V_per_m2": 42.1, "asymmetry": 0.01, "Vzz_axis": "at right angles to c (towards a neighbouring Ag)", "isotope": "79Br", "quadrupole_coupling_size_MHz": 315, "highest_NQR_line_MHz": 157}}}, "structure": {"cell": {"a": 5.377, "c": 5.312}, "sites": [["Ag", "1a", 0, 0, 0], ["N", "1c", 0.5, 0.5, 0.5], ["H", "4k", 0.3444, 0.5, 0.3878], ["Br", "1d", 0, 0, 0.5], ["Br", "2g", 0, 0.5, 0.0227]], "relaxed_in": "r²SCAN", "starting_structure": "a calculated one from the Alexandria database"}, "ground_state": {"method": "r²SCAN", "program": "dft", "energy_above_hull_meV_per_atom": 0, "magnetic_order": "none"}, "notes_on_the_results": {"notes": ["In 10²¹ V/m², Vzz comes out as +0.11 (asymmetry 0.00) at Ag. That isn't given as a value, since it changes much with the k-points.", "By Löwdin's projections, Br1's p orbital along the axis of Vzz holds 1.60 electrons, and the two across it 1.97 each on average; Br2's p orbital along the axis of Vzz holds 1.62 electrons, and the two across it 1.95 each on average. These counts move charge from anions to cations, so they compare only between sites with like neighbours, and to about 0.03 electron. In our tests such counts followed large changes of a gradient, but not always those of about 10%.", "At N and H, a coarser mesh of k-points may change the gradient by up to a quarter, or by 0.04 × 10²¹ V/m² where it is small.", "The remaining notes are on the crystal's structure and ground state.", "In our runs, under 1% of the halogen-rich crystals that began from a measured structure were metals without moments. So the real crystal may distort, split its valences or take moments, and have a gap, though HSE06 seldom opened one in such a metal's own structure."]}, "run_times": {"this_property": ["r²SCAN single point with electric field gradients (9 atoms, 2,592 k-points): 14 s on 16 vCPUs (Intel Xeon).", "r²SCAN single point with electric field gradients (9 atoms, 1,152 k-points): 35 s on 4 vCPUs (Intel Xeon).", "r²SCAN single point (9 atoms, 588 k-points): 27 s on 4 vCPUs (Intel Xeon).", "Together these used 7.9 vCPU-minutes."]}}